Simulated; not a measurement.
{"formula": "Rb2BeCl4", "space_group": "P2_1/m", "property": "electric field gradients and quadrupole couplings", "method": {"name": "r²SCAN+rVV10", "program": "dft", "known_error": "In our tests on 74 crystals, 83 quadrupole couplings of various elements lay typically 10% from the measured ones, and within 25% four times in five, though small ones can be far off."}, "notes": ["The gradients are for atoms at rest. Vzz is the tensor's principal value of largest size. A coupling is the size of eQVzz/h, for the isotope's tabulated quadrupole moment Q (Stone, IAEA, INDC(NDS)-0833, 2021). A site's number counts its element's sites in the structure's order.", "The remaining notes are on the crystal's structure and ground state.", "The gap of a halide in r²SCAN+rVV10 is typically 25 to 35% too narrow, by our tests."], "caution": "The crystal's structure or ground state is in some doubt; see the notes after the results.", "structure": {"cell": {"a": 6.513, "b": 6.812, "c": 9.153, "beta": 110.02}, "sites": [["Rb", "2e", 0.1985, 0.25, 0.0289], ["Rb", "2e", 0.3448, 0.25, 0.6011], ["Be", "2e", 0.8284, 0.25, 0.2294], ["Cl", "2e", 0.6082, 0.25, 0.3413], ["Cl", "2e", 0.6729, 0.25, 0.9895], ["Cl", "4f", -0.0202, 0.5093, 0.7132]], "relaxed_in": "r²SCAN+rVV10", "starting_structure": "a calculated one, made by putting other elements into a structure from the Materials Project or the Crystallography Open Database and relaxing it with the learned potential PET-OMat"}, "values": {"sites": {"Rb1": {"Vzz_1e21_V_per_m2": -2.93, "asymmetry": 0.79, "isotope": "87Rb", "quadrupole_coupling_size_MHz": 9.45, "highest_NQR_line_MHz": 5.19}, "Rb2": {"Vzz_1e21_V_per_m2": -1.07, "asymmetry": 0.49, "isotope": "87Rb", "quadrupole_coupling_size_MHz": 3.45, "highest_NQR_line_MHz": 1.79}, "Be": {"Vzz_1e21_V_per_m2": 0.105, "asymmetry": 0.31, "isotope": "9Be", "quadrupole_coupling_size_MHz": 0.134, "highest_NQR_line_MHz": 0.068}, "Cl1": {"Vzz_1e21_V_per_m2": 8.89, "asymmetry": 0.28, "Vzz_axis": "towards a neighbouring Be", "isotope": "35Cl", "quadrupole_coupling_size_MHz": 17.6, "highest_NQR_line_MHz": 8.9}, "Cl2": {"Vzz_1e21_V_per_m2": 8.41, "asymmetry": 0.0, "Vzz_axis": "towards a neighbouring Be", "isotope": "35Cl", "quadrupole_coupling_size_MHz": 16.6, "highest_NQR_line_MHz": 8.31}, "Cl3": {"Vzz_1e21_V_per_m2": 7.78, "asymmetry": 0.06, "Vzz_axis": "towards a neighbouring Be", "isotope": "35Cl", "quadrupole_coupling_size_MHz": 15.4, "highest_NQR_line_MHz": 7.69}}}, "ground_state": {"method": "r²SCAN+rVV10", "program": "dft", "energy_above_hull_meV_per_atom": 13, "magnetic_order": "none"}, "notes_on_the_results": {"notes": ["By Löwdin's projections, Cl1's p orbital along the axis of Vzz holds 1.73 electrons, and the two across it 1.92 each on average; Cl2's p orbital along the axis of Vzz holds 1.74 electrons, and the two across it 1.92 each on average; Cl3's p orbital along the axis of Vzz holds 1.73 electrons, and the two across it 1.91 each on average. These counts move charge from anions to cations, so they compare only between sites with like neighbours, and to about 0.03 electron. In our tests an imbalance of under 0.2 electron followed the gradient poorly.", "The remaining notes are on the crystal's structure and ground state.", "The crystal's relaxation moved far from the starting structure.", "The crystal lies 13 meV per atom above another structure of this formula, one built by analogy with a form of Rb₂ZnCl₄, in space group Pnma."]}, "run_times": {"this_property": ["r²SCAN+rVV10 single point with electric field gradients (14 atoms, 96 k-points): 9 s on 16 vCPUs (Intel Xeon).", "r²SCAN+rVV10 single point (14 atoms, 96 k-points): 7 s on 16 vCPUs (AMD EPYC).", "Together these used 4.3 vCPU-minutes."]}}